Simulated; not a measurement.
{"formula": "Lu2O3", "space_group": "Ia-3", "property": "the elastic constants, and the bulk, shear and Young's moduli", "method": {"name": "small strains, starting from the crystal as relaxed in vdW-DF-cx", "program": "VASP 6.6.1", "run_in": "vdW-DF-cx", "as_run": ["VASP strained the relaxed crystal, in vdW-DF-cx."], "in_general": "The cell is strained slightly along each independent direction, its atoms are relaxed, and the elastic constants are read from the stresses, in the ground state's own method and magnetic order. The moduli are Hill's means for a dense polycrystal at 0 K. They say how a perfect crystal gives at first, and nothing of when it yields or breaks. Our DFT code, VASP or ABINIT gives the forces and stresses, and our own scripts fit the constants to them. Outside our DFT code they also relax the atoms, and they correct VASP's stress for its cutoff."}, "notes": ["VASP strained the relaxed crystal, in vdW-DF-cx."], "values": {"bulk_modulus_in_GPa": 163, "shear_modulus_in_GPa": 70, "Young's_modulus_in_GPa": 185}, "structure": {"cell": {"a": 10.326}, "sites": [["Lu", "8a", 0, 0, 0], ["Lu", "24d", 0.2834, 0, 0.25], ["O", "48e", 0.0973, 0.1419, 0.6298]], "relaxed_in": "vdW-DF-cx", "starting_structure": "a published one from the Crystallography Open Database, whose coordinates are uncertain"}, "notes_on_the_results": {"notes": ["Elastic constants in GPa (atoms relaxed under strains of about 1%): C₁₁ = 242, C₁₂ = 124, C₄₄ = 79.3.", "A polycrystal, by Hill's mean: bulk modulus 163 GPa, shear modulus 70.4 GPa, Young's modulus 185 GPa, Poisson's ratio 0.31."]}, "run_times": {"this_calculation": ["The learned potential PET-OMat, finite-difference Hessian to precondition DFT's relaxation, 3 runs (40 atoms): 8 to 10 s each on 4 vCPUs, summing to 28 s.", "VASP, vdW-DF-cx relaxation in a fixed cell for the elastic constants, 3 runs (40 atoms, 32 k-points): from 14 min (2 steps) to 2.4 h (3 steps) on 32 vCPUs, summing to 3.1 h.", "Together these used 99 vCPU-hours."]}}